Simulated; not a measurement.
{"material": "P2₁3 PtAl(100) on P4/mmm NbRu(110)", "family": "joints between two conductors", "design": {"substrate": "NbRu", "film": "PtAl", "fit": 1}, "method": "One abrupt interface between two stoichiometric slabs in vacuum, at 0 K, with the film strained to the substrate. Indices are on the axes of each space group's standard setting. Each crystal was relaxed beforehand in r²SCAN+rVV10 in VASP. The learned potential PET-MAD ranked its faces and endings, and with D3 chose the arrangement, and but for magnetic metals and some other magnets set the film's thinning and inner displacements and each slab's far face, which DFT holds as they are. r²SCAN+rVV10 in our DFT code (PAW, 480 eV, dipole correction) relaxed up to 6 Å on each side of the interface, and the same atoms of each slab alone, for up to three pairs of endings. The values are those of the pair with the highest work of separation less the cost of its two cuts, which is the potential's less what the bare slabs gain in DFT.", "check_against_measurements": {"summary": "The works were compared with published values for 30 pairs. The 6 pairs of solid elements, whose values rest on estimated surface energies, were 0.27 J/m² off (root mean square), but the 24 of a metal on a carbide, nitride or boride, mostly measured as liquid drops and then raised by 28% (the median by which the solid metals' calculated surface energies exceed their liquids' measured surface tensions), were 1.3 J/m² too high on average, and their differences hardly beat predicting none (1.15 against 1.26 J/m²). The work functions of 41 faces, nearly all of elements, were 0.31 eV off, and 0.11 eV too low on average. Works between other compounds, and the distance, are unchecked. About a fifth of the library was added after this comparison: most of its magnets, ordered alloys and semimetals, every crystal of over 24 atoms, and those with Pr, Nd or a noble gas.", "properties": {"work of separation": {"bar": "missed, with an error in a change of 1.18 J/m², against a bar of 0.45 and 1.44 for predicting no change", "least_change_taken_as_resolved": "1.45 J/m²"}, "contact potential": {"bar": "missed, with an error in a change of 0.41 eV, against a bar of 0.30 and 0.82 for predicting no change", "least_change_taken_as_resolved": "0.45 eV"}}}, "warnings": ["Nothing tests how far the two crystals would react in time, or whether this interface could be grown. Other faces, endings or oxygen contents can give very different values."], "substrate": {"formula": "NbRu", "space_group": "P4/mmm", "lattice_lengths_A": [3.039, 3.039, 3.399], "face": "(110)", "cells_in_the_ending": 1, "outer_planes_before_relaxing": "NbRu, NbRu at 2.1 Å", "on_the_relaxed_bare_face": "each element's outermost atom lies at a depth of 0.0 Å for Nb and 0.3 Å for Ru", "bare_work_function_eV": 4.51}, "film": {"formula": "PtAl", "space_group": "P2_13", "lattice_lengths_A": [4.869, 4.869, 4.869], "face": "(100)", "cells_in_the_ending": 1, "outer_planes_before_relaxing": "PtAl, PtAl at 0.9 Å, PtAl at 2.4 Å", "on_the_relaxed_bare_face": "each element's outermost atom lies at a depth of 0.0 Å for Al and 0.0 Å for Pt", "note": "The lattice lengths are the unstrained crystal's, and the bare levels the strained film's.", "bare_work_function_eV": 4.54}, "fit": "5 cells of PtAl(100) on 8 of NbRu(110), with [011] along [001], in 116.8 Å² and 196 atoms; the film is strained by −0.1% and −1.3% in the plane and +0.8% along its normal", "values": {"work_of_separation_J_per_m2": 3.7, "shortest_distance_across_A": 2.47, "contact_potential_eV": 0.03}, "standard_errors": {}, "definitions": {"work_of_separation_J_per_m2": "The energy to part the interface into two relaxed slabs, with the film still strained.", "shortest_distance_across_A": "The shortest distance between an atom of the substrate and one of the film.", "contact_potential_eV": "The film's work function less the substrate's, on the bare faces that join."}, "search": ["the learned potential PET-MAD, with D3's dispersion, relaxed 32 placings, and has a work of separation of 4.01 J/m² for this one", "NbRu ends, before relaxing and in one cell of its face, in NbRu, NbRu at 2.1 Å", "PtAl ends, before relaxing and in one cell of its face, in PtAl, PtAl at 0.9 Å, PtAl at 2.4 Å", "PtAl is chiral, and the search may have laid it in either hand"], "other_endings": [], "bonding": "shortest distance across 2.47 Å (Al–Ru, the film's atom first); contacts within 1.17 times their covalent radii and 0.7 Å of both atoms' shortest: Al–Ru 6.0 per nm² at 2.47–2.98 Å, Pt–Nb 12.0 per nm² at 2.57–3.38 Å, Pt–Ru 7.7 per nm² at 2.61–3.26 Å, Al–Nb 11.1 per nm² at 2.81–3.25 Å", "structure": {"cell_A": [[-6.797, 0.0, 0.0], [-3.399, -17.189, 0.0], [0.0, 0.0, 38.4]], "symbols": "Nb Ru Nb Ru Nb Ru Nb Ru Nb Ru Nb Ru Nb Ru Nb Ru Nb Ru Nb Ru Nb Ru Nb Ru Nb Ru Nb Ru Nb Ru Nb Ru Nb Ru Nb Ru Nb Ru Nb Ru Nb Ru Nb Ru Nb Ru Nb Ru Nb Ru Nb Ru Nb Ru Nb Ru Nb Ru Nb Ru Nb Ru Nb Ru Nb Ru Nb Ru Nb Ru Nb Ru Nb Ru Nb Ru Nb Ru Nb Ru Nb Ru Nb Ru Nb Ru Nb Ru Nb Ru Nb Ru Nb Ru Nb Ru Pt Al Al Pt Pt Al Al Pt Pt Al Al Pt Pt Al Al Pt Pt Al Al Pt Pt Al Al Pt Pt Al Al Pt Pt Al Al Pt Pt Al Al Pt Pt Al Al Pt Pt Al Al Pt Pt Al Al Pt Pt Al Al Pt Pt Al Al Pt Pt Al Al Pt Pt Al Al Pt Pt Al Al Pt Pt Al Al Pt Pt Al Al Pt Pt Al Al Pt Pt Al Al Pt Pt Al Al Pt Pt Al Al Pt Pt Al Al Pt Pt Al Al Pt", "substrate_atoms": 96, "positions_from_the_learned_potential_A": [[-6.88, -10.74, 7.42], [-5.0, -8.6, 7.6], [-6.78, -12.89, 9.58], [-5.13, -10.75, 9.64], [-6.81, -10.74, 11.79], [-5.09, -12.89, 11.8], [-6.83, -12.7, 13.94], [-4.94, -10.74, 13.94], [-6.82, -10.61, 16.21], [-5.34, -12.9, 16.06], [-6.88, -12.74, 18.52], [-5.11, -10.85, 18.21], [-6.88, -6.45, 7.42], [-5.0, -4.31, 7.6], [-6.78, -8.6, 9.58], [-5.13, -6.45, 9.64], [-6.81, -6.45, 11.79], [-5.09, -8.6, 11.8], [-6.81, -8.78, 14.04], [-5.23, -6.48, 13.94], [-6.66, -6.56, 16.19], [-4.88, -8.55, 16.2], [-6.94, -8.58, 18.25], [-4.71, -6.23, 18.03], [-6.88, -2.15, 7.42], [-5.0, -0.01, 7.6], [-6.78, -4.3, 9.58], [-5.13, -2.15, 9.64], [-6.81, -2.15, 11.79], [-5.09, -4.3, 11.8], [-6.76, -4.29, 13.96], [-5.26, -2.09, 13.91], [-6.75, -1.93, 16.16], [-5.24, -4.21, 16.04], [-6.55, -4.47, 18.53], [-5.12, -2.13, 18.03], [-3.49, -10.74, 7.42], [-8.4, -8.6, 7.6], [-3.38, -12.89, 9.58], [-8.52, -10.75, 9.64], [-3.41, -10.74, 11.79], [-8.48, -12.89, 11.8], [-3.44, -13.13, 14.09], [-8.72, -10.79, 13.96], [-3.52, -10.81, 16.16], [-8.35, -12.94, 16.11], [-3.45, -13.26, 17.97], [-8.73, -10.78, 18.06], [-3.49, -6.45, 7.42], [-1.6, -4.31, 7.6], [-3.38, -8.6, 9.58], [-1.73, -6.45, 9.64], [-3.41, -6.45, 11.79], [-8.48, -8.6, 11.8], [-3.41, -8.48, 13.94], [-1.49, -6.46, 13.96], [-3.25, -6.2, 15.99], [-1.91, -8.62, 16.05], [-3.38, -8.57, 18.6], [-1.66, -6.6, 18.02], [-3.49, -2.15, 7.42], [-1.6, -0.01, 7.6], [-3.38, -4.3, 9.58], [-1.73, -2.15, 9.64], [-3.41, -2.15, 11.79], [-1.69, -4.3, 11.8], [-3.37, -4.27, 13.91], [-1.48, -2.12, 13.92], [-3.29, -2.38, 15.94], [-1.37, -4.26, 16.18], [-3.29, -4.0, 18.26], [-1.32, -2.16, 18.28], [-6.88, -15.04, 7.42], [-5.0, -12.9, 7.6], [-3.38, -0.0, 9.58], [-5.13, -15.05, 9.64], [-6.81, -15.04, 11.79], [-1.69, -0.0, 11.8], [-3.4, -0.16, 13.92], [-5.34, -15.04, 13.94], [-6.89, -15.07, 16.18], [-1.89, -0.04, 16.09], [-3.23, -0.44, 18.31], [-5.35, -14.98, 18.09], [-3.49, -15.04, 7.42], [-8.4, -12.9, 7.6], [-6.78, -0.0, 9.58], [-8.52, -15.05, 9.64], [-3.41, -15.04, 11.79], [-5.09, -0.0, 11.8], [-3.4, -16.95, 14.01], [-8.3, -15.04, 13.91], [-3.38, -15.19, 16.09], [-4.88, -0.03, 16.13], [-3.52, -16.82, 18.44], [-8.26, -15.16, 18.49], [-3.29, -1.77, 30.93], [-4.34, -4.09, 30.98], [-1.63, -3.48, 30.22], [-6.09, -2.41, 30.14], [-1.58, -1.33, 28.54], [-3.96, -2.39, 28.6], [-6.68, -16.79, 27.68], [-2.24, -4.09, 27.67], [-3.31, -1.73, 26.16], [-4.36, -4.1, 26.15], [-1.62, -3.44, 25.24], [-6.05, -2.38, 25.24], [-1.61, -1.32, 23.72], [-3.97, -2.37, 23.71], [-6.7, -16.81, 22.79], [-2.32, -4.12, 22.83], [-3.35, -1.73, 21.21], [-4.43, -4.1, 21.22], [-1.66, -3.42, 20.49], [-6.13, -2.37, 20.42], [-6.69, -5.2, 30.93], [-7.74, -7.52, 30.98], [-5.03, -6.92, 30.22], [-2.69, -5.85, 30.14], [-4.98, -4.77, 28.54], [-7.36, -5.82, 28.6], [-6.68, -3.04, 27.68], [-5.64, -7.53, 27.67], [-6.71, -5.17, 26.16], [-7.76, -7.54, 26.15], [-5.01, -6.88, 25.25], [-2.66, -5.82, 25.25], [-5.02, -4.76, 23.74], [-7.37, -5.83, 23.75], [-6.73, -3.05, 22.83], [-5.67, -7.53, 22.82], [-6.76, -5.15, 21.29], [-7.73, -7.51, 21.11], [-5.07, -6.83, 20.4], [-2.75, -5.79, 20.32], [-6.69, -12.08, 30.93], [-7.74, -14.4, 30.98], [-5.03, -13.79, 30.22], [-2.69, -12.72, 30.14], [-4.98, -11.64, 28.54], [-7.36, -12.7, 28.6], [-6.68, -9.92, 27.68], [-5.64, -14.41, 27.67], [-6.71, -12.04, 26.16], [-7.76, -14.41, 26.15], [-4.99, -13.75, 25.23], [-2.63, -12.69, 25.22], [-4.93, -11.65, 23.69], [-7.31, -12.69, 23.69], [-6.66, -9.93, 22.84], [-5.61, -14.4, 22.78], [-6.52, -12.02, 21.25], [-7.67, -14.43, 21.18], [-4.89, -13.72, 20.35], [-9.22, -12.67, 20.28], [-3.29, -8.64, 30.93], [-4.34, -10.96, 30.98], [-8.43, -10.36, 30.22], [-6.09, -9.29, 30.14], [-8.38, -8.21, 28.54], [-3.96, -9.26, 28.6], [-3.28, -6.48, 27.68], [-2.24, -10.97, 27.67], [-3.31, -8.6, 26.16], [-4.36, -10.98, 26.15], [-8.4, -10.32, 25.24], [-6.04, -9.26, 25.24], [-8.37, -8.21, 23.74], [-3.94, -9.27, 23.73], [-3.3, -6.47, 22.81], [-2.2, -10.98, 22.78], [-3.19, -8.56, 21.35], [-4.15, -11.02, 21.05], [-8.22, -10.22, 20.41], [-5.83, -9.24, 20.49], [-3.29, -15.52, 30.93], [-0.94, -0.65, 30.98], [-5.03, -0.04, 30.22], [-6.09, -16.16, 30.14], [-8.38, -15.08, 28.54], [-3.96, -16.14, 28.6], [-3.28, -13.35, 27.68], [-5.64, -0.66, 27.67], [-3.31, -15.48, 26.16], [-0.96, -0.66, 26.15], [-8.41, -17.18, 25.23], [-6.04, -16.12, 25.22], [-8.37, -15.07, 23.69], [-3.94, -16.11, 23.68], [-3.24, -13.35, 22.74], [-5.69, -0.66, 22.8], [-3.25, -15.46, 21.18], [-1.0, -0.68, 21.18], [-8.38, -17.17, 20.42], [-6.01, -16.14, 20.41]], "relaxed_positions_A": [[-6.88, -10.74, 7.42], [-5.0, -8.6, 7.6], [-6.78, -12.89, 9.58], [-5.13, -10.75, 9.64], [-6.81, -10.74, 11.79], [-5.09, -12.89, 11.8], [-6.83, -12.75, 13.96], [-4.96, -10.74, 13.94], [-6.83, -10.62, 16.14], [-5.31, -12.9, 16.07], [-6.88, -12.78, 18.48], [-5.16, -10.84, 18.23], [-6.88, -6.45, 7.42], [-5.0, -4.31, 7.6], [-6.78, -8.6, 9.58], [-5.13, -6.45, 9.64], [-6.81, -6.45, 11.79], [-5.09, -8.6, 11.8], [-6.81, -8.72, 14.01], [-5.16, -6.46, 13.94], [-6.69, -6.57, 16.15], [-4.89, -8.57, 16.19], [-6.94, -8.64, 18.22], [-4.69, -6.28, 18.06], [-6.88, -2.15, 7.42], [-5.0, -0.01, 7.6], [-6.78, -4.3, 9.58], [-5.13, -2.15, 9.64], [-6.81, -2.15, 11.79], [-5.09, -4.3, 11.8], [-6.77, -4.32, 13.96], [-5.24, -2.12, 13.91], [-6.75, -1.96, 16.11], [-5.26, -4.26, 16.05], [-6.56, -4.46, 18.48], [-5.13, -2.17, 18.04], [-3.49, -10.74, 7.42], [-8.4, -8.6, 7.6], [-3.38, -12.89, 9.58], [-8.52, -10.75, 9.64], [-3.41, -10.74, 11.79], [-8.48, -12.89, 11.8], [-3.43, -13.1, 14.09], [-8.7, -10.77, 13.95], [-3.51, -10.84, 16.16], [-8.32, -12.94, 16.11], [-3.43, -13.27, 17.97], [-8.72, -10.76, 18.08], [-3.49, -6.45, 7.42], [-1.6, -4.31, 7.6], [-3.38, -8.6, 9.58], [-1.73, -6.45, 9.64], [-3.41, -6.45, 11.79], [-8.48, -8.6, 11.8], [-3.42, -8.53, 13.96], [-1.58, -6.45, 13.94], [-3.27, -6.22, 16.03], [-1.92, -8.62, 16.05], [-3.37, -8.6, 18.58], [-1.62, -6.63, 18.04], [-3.49, -2.15, 7.42], [-1.6, -0.01, 7.6], [-3.38, -4.3, 9.58], [-1.73, -2.15, 9.64], [-3.41, -2.15, 11.79], [-1.69, -4.3, 11.8], [-3.36, -4.23, 13.94], [-1.49, -2.13, 13.91], [-3.32, -2.36, 15.95], [-1.38, -4.27, 16.17], [-3.29, -4.0, 18.22], [-1.29, -2.18, 18.26], [-6.88, -15.04, 7.42], [-5.0, -12.9, 7.6], [-3.38, -0.0, 9.58], [-5.13, -15.05, 9.64], [-6.81, -15.04, 11.79], [-1.69, -0.0, 11.8], [-3.4, -0.16, 13.94], [-5.33, -15.04, 13.93], [-6.87, -15.1, 16.16], [-1.85, -0.04, 16.09], [-3.21, -0.47, 18.28], [-5.33, -14.97, 18.11], [-3.49, -15.04, 7.42], [-8.4, -12.9, 7.6], [-6.78, -0.0, 9.58], [-8.52, -15.05, 9.64], [-3.41, -15.04, 11.79], [-5.09, -0.0, 11.8], [-3.39, -16.95, 14.02], [-8.3, -15.04, 13.91], [-3.39, -15.14, 16.07], [-4.93, -0.03, 16.15], [-3.51, -16.83, 18.38], [-8.22, -15.18, 18.49], [-3.31, -1.78, 30.94], [-4.36, -4.1, 30.99], [-1.65, -3.49, 30.23], [-6.11, -2.42, 30.15], [-1.6, -1.34, 28.55], [-3.98, -2.4, 28.61], [-6.7, -16.8, 27.69], [-2.26, -4.11, 27.68], [-3.33, -1.74, 26.17], [-4.38, -4.11, 26.16], [-1.63, -3.45, 25.25], [-6.07, -2.39, 25.26], [-1.63, -1.31, 23.74], [-3.99, -2.37, 23.7], [-6.71, -16.8, 22.8], [-2.33, -4.12, 22.83], [-3.4, -1.75, 21.22], [-4.48, -4.1, 21.22], [-1.67, -3.41, 20.48], [-6.17, -2.33, 20.43], [-6.7, -5.22, 30.94], [-7.76, -7.54, 30.99], [-5.05, -6.93, 30.23], [-2.71, -5.86, 30.15], [-5.0, -4.78, 28.55], [-7.38, -5.84, 28.61], [-6.7, -3.05, 27.69], [-5.66, -7.54, 27.68], [-6.72, -5.18, 26.17], [-7.77, -7.55, 26.16], [-5.02, -6.9, 25.25], [-2.68, -5.83, 25.27], [-5.04, -4.76, 23.75], [-7.38, -5.82, 23.73], [-6.75, -3.05, 22.84], [-5.68, -7.53, 22.83], [-6.8, -5.14, 21.27], [-7.76, -7.51, 21.06], [-5.07, -6.82, 20.46], [-2.78, -5.76, 20.31], [-6.7, -12.09, 30.94], [-7.76, -14.41, 30.99], [-5.05, -13.81, 30.23], [-2.71, -12.74, 30.15], [-5.0, -11.66, 28.55], [-7.38, -12.71, 28.61], [-6.7, -9.93, 27.69], [-5.66, -14.42, 27.68], [-6.72, -12.05, 26.17], [-7.77, -14.43, 26.16], [-5.01, -13.76, 25.24], [-2.65, -12.71, 25.24], [-4.94, -11.65, 23.7], [-7.32, -12.7, 23.69], [-6.66, -9.92, 22.84], [-5.63, -14.4, 22.78], [-6.55, -12.02, 21.25], [-7.7, -14.43, 21.15], [-4.9, -13.73, 20.37], [-9.23, -12.64, 20.28], [-3.31, -8.65, 30.94], [-4.36, -10.97, 30.99], [-8.45, -10.37, 30.23], [-6.11, -9.3, 30.15], [-8.4, -8.22, 28.55], [-3.98, -9.27, 28.61], [-3.3, -6.49, 27.69], [-2.26, -10.98, 27.68], [-3.33, -8.62, 26.17], [-4.38, -10.99, 26.16], [-8.42, -10.33, 25.24], [-6.06, -9.28, 25.27], [-8.38, -8.2, 23.74], [-3.95, -9.27, 23.72], [-3.32, -6.48, 22.83], [-2.21, -10.98, 22.79], [-3.22, -8.55, 21.35], [-4.2, -11.02, 21.04], [-8.24, -10.2, 20.44], [-5.85, -9.22, 20.48], [-3.31, -15.53, 30.94], [-0.96, -0.66, 30.99], [-5.05, -0.06, 30.23], [-6.11, -16.17, 30.15], [-8.4, -15.1, 28.55], [-3.98, -16.15, 28.61], [-3.3, -13.37, 27.69], [-5.66, -0.67, 27.68], [-3.33, -15.49, 26.17], [-0.98, -0.67, 26.16], [-8.42, -17.2, 25.24], [-6.06, -16.13, 25.25], [-8.38, -15.06, 23.69], [-3.95, -16.11, 23.69], [-3.24, -13.35, 22.73], [-5.7, -0.67, 22.82], [-3.29, -15.49, 21.22], [-1.04, -0.7, 21.22], [-8.4, -17.16, 20.42], [-6.01, -16.17, 20.41]], "largest_force_eV_per_A": 0.073}, "run_times": ["structure search with the learned potential PET-MAD and D3 (196 atoms): 355 s on 16 vCPUs (AMD EPYC).", "r²SCAN+rVV10 relaxation of a slab in our DFT code, 3 runs (96 to 196 atoms): 320 to 1,585 s each on 16 vCPUs (AMD EPYC, Intel Xeon).", "r²SCAN+rVV10 single point of a slab in our DFT code (196 atoms): 376 s on 60 vCPUs (AMD EPYC).", "r²SCAN+rVV10 single point of a slab in our DFT code, 2 runs (96 to 100 atoms): 128 to 213 s each on 16 vCPUs (Intel Xeon)."]}